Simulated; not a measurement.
{"formula": "WMoCo2P4", "space_group": "P-6m2", "property": "Bader charges", "method": {"name": "r²SCAN, with Bader's analysis of the density", "program": "our DFT code", "known_error": "In our tests on over 100 crystals, our DFT code's and VASP's mean charges of an element differed by 0.01 e in the median, and by about 0.3 e at most, in perchlorates, where our DFT code's match a calculation with all the electrons."}, "notes": ["Sites are numbered by element in the order of the structure's list, and are given only where an element's atoms differ by 0.05 e or more.", "A Bader charge is not an oxidation state: in a salt it's usually smaller, and in an alloy it also counts how the atoms share the space.", "Our own script averages the atoms' charges, and gives any maximum of the density on a bond between two like atoms of a non-metal or metalloid to those atoms.", "Electrons between the atoms, as in an electride, count as an atom's unless the density has a maximum there.", "The values leave out spin–orbit coupling."], "values": {"mean_charges_e": {"W": 0.99, "Mo": 0.86, "Co": 0.2, "P": -0.57}, "charges_of_unlike_sites_e": {"P1": -0.6, "P2": -0.53}, "mean_basin_volumes_Å3": {"W": 14.0, "Mo": 13.7, "Co": 9.5, "P": 14.4}}, "structure": {"cell": {"a": 3.292, "c": 11.132}, "sites": [["W", "1a", 0, 0, 0], ["Mo", "1b", 0, 0, 0.5], ["Co", "2g", 0, 0, 0.2502], ["P", "2h", "1/3", "2/3", 0.1414], ["P", "2i", "2/3", "1/3", 0.3586]], "relaxed_in": "r²SCAN", "starting_structure": "a calculated one from the Open Quantum Materials Database"}, "ground_state": {"method": "r²SCAN", "program": "our DFT code", "energy_above_hull_meV_per_atom": 0, "magnetic_order": "none"}, "run_times": {"this_property": ["Our DFT code, r²SCAN single point with Bader charges (8 atoms, 1,125 k-points): 34 s on 4 vCPUs (AMD EPYC)."]}}